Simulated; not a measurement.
{"formula": "FrAg2Br3", "space_group": "Cmcm", "property": "relaxed structure and formation energy", "method": {"name": "r²SCAN+rVV10", "program": "dft", "known_error": "On compounds with a large volume per atom in our tests, it missed measured formation enthalpies by 0.06 eV per atom and volumes by 1.7% on average."}, "notes": ["A learned potential took the relaxation's first steps, and DFT finished it. No distortion of lower symmetry was looked for, except any that an order of spins or orbitals brings, so the crystal may be unstable against one.", "The values with spin–orbit coupling rest on a further run, with no atom moved. All the others leave it out.", "The hull is built from a list of measured and predicted phases of these elements, in the same method. Most of those were relaxed by a learned potential and then loosely by DFT, which in a few left the potential's cell as it was.", "A label such as Br1 counts that element's sites, in the structure's order.", "The formation energy is relative to bcc Fr (a calculated form, as the solid has never been made), fcc Ag and solid Br₂.", "Nearly all the compounds of Fr from which the hull is built are copies of like elements' compounds, so a missing competing phase is likelier than usual.", "Francium has no stable isotope, so this crystal is radioactive.", "r²SCAN+rVV10 puts Cu's and Ag's filled d levels too high, so such a compound's gap is typically 1 to 2 eV too narrow, and can close."], "structure": {"cell": {"a": 10.528, "b": 12.757, "c": 5.921}, "sites": [["Fr", "4c", 0, 0.1866, 0.25], ["Ag", "8e", 0.3305, 0, 0], ["Br", "4c", 0, 0.6223, 0.25], ["Br", "8g", 0.2046, 0.8626, 0.25]], "relaxed_in": "r²SCAN+rVV10", "before_relaxation": {"source": "a guess, made by putting other elements into another crystal's structure, with its cell estimated from like compounds, by learned potentials and a fit to DFT's volumes", "space_group": "Cmcm", "cell": {"a": 10.821, "b": 13.687, "c": 5.872}, "sites": [["Fr", "4c", 0, 0.2012, 0.25], ["Ag", "8e", 0.3278, 0, 0], ["Br", "4c", 0, 0.6148, 0.25], ["Br", "8g", 0.2042, 0.8677, 0.25]]}}, "values": {"formation_energy_eV_per_atom": -0.942, "energy_above_hull_meV_per_atom": 19, "band_gap_eV": 2.38, "gap_is_direct": true, "least_direct_gap_eV": 2.38, "density_g_per_cm3": 5.67, "volume_Å3_per_atom": 33.13, "magnetic_order": "none", "formation_energy_with_spin_orbit_eV_per_atom": -0.939, "band_gap_with_spin_orbit_eV": 2.29, "least_direct_gap_with_spin_orbit_eV": 2.29, "dimensions_of_bonding": 3, "is_polar": false, "nearest_neighbours_Å": {"Ag–Br": 2.65, "Fr–Br": 3.71}, "neighbours": {"Fr": "10 Br (4 at 3.71, 4 at 3.84 and 2 at 4.66 Å) and 8 Ag (4 at 4.47 and 4 at 4.62 Å) [2 more Br at 5.33 Å]", "Ag": "4 Br (2 at 2.65 and 2 at 2.79 Å) and 2 Ag at 2.96 Å [AgBr₄ tetrahedron, angles 101 to 120°]", "Br1": "4 Ag at 2.79 Å and 2 Fr at 3.84 Å", "Br2": "2 Ag at 2.65 Å (68° apart) and 4 Fr (2 at 3.71, 1 at 3.84 and 1 at 4.66 Å)"}, "lowest_mixture_of_other_formulas": [{"formula": "FrAgBr2", "space_group": "Cmcm", "share_of_atoms": 0.667, "formation_energy_eV_per_atom": -1.225, "structure_is_by_analogy": true}, {"formula": "AgBr", "space_group": "Fm-3m", "share_of_atoms": 0.333, "formation_energy_eV_per_atom": -0.436, "structure_is_from": "the Materials Project"}], "energy_above_that_mixture_meV_per_atom": 19}, "notes_on_the_results": {"notes": ["Through its 4 Br, Ag shares edges with 3 Ag, and corners with 2 Ag (Ag–Br–Ag 112°). That count leaves out Fr.", "Another structure of this formula, one built by analogy with a form of CsAg₂I₃, in space group Pnma, is level with the crystal, and has nearly the same volume.", "The relaxed crystal is itself among the listed phases, one built by analogy with a form of CsCu₂Br₃.", "No moments survive from a start with parallel spins.", "The band gap is direct, at Γ."]}, "run_times": {"relaxation_and_ground_state": ["The learned potential PET-MAD, first guess at the structure, which DFT may not use (12 atoms): 15 s on 4 vCPUs (AMD EPYC).", "r²SCAN+rVV10 single point, 3 runs (12 atoms): from 23 s (16 k-points) to 87 s (24 k-points, spin-polarised) on 4 vCPUs (Intel Xeon), summing to 2.6 min.", "r²SCAN+rVV10 relaxation (12 atoms, 24 k-points, 8 steps): 5.3 min on 4 vCPUs (Intel Xeon).", "r²SCAN+rVV10 single point with band energies (12 atoms, 32 k-points, bands at 33 k-points): 21 s on 16 vCPUs (Intel Xeon).", "r²SCAN+rVV10 single point with band energies (12 atoms, 32 k-points, bands at 4 k-points): 30 s on 4 vCPUs (Intel Xeon).", "r²SCAN+rVV10+SOC single point with band energies (12 atoms, 16 k-points, bands at 10 k-points): 93 s on 16 vCPUs (Intel Xeon).", "Together these used 65 vCPU-minutes."]}}